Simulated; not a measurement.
{"step": "Al(N(CH3)2)2(Me-amd)* → Al(N(CH3)2)2* + Me-amd*", "abbreviations": {"Me-amd": "N,N'-dimethylacetamidinate, C4H9N2"}, "face": "Al₃Sc(111)", "about": "Part of a network of reactions for the thermal atomic layer deposition of Al3Sc on itself. The slab was cut from the crystal at rev-vdW-DF2's lattice (a = 4.094 Å), and is 7.3 Å thick, with its lowest 50% of atoms held and Al and Sc outermost. In rev-vdW-DF2 it had the lowest surface energy of 9 endings of 5 low-index faces that aren't polar, each in its smallest cell, at chemical potentials midway between those of the film's equilibria with its two neighbouring solids. In rev-vdW-DF2's tests of this slab with Cl, CO and an adatom, a finer k-mesh than the energies' moved an energy of adsorption by up to 0.03 eV (2.3%), a wider cell (where the site was the same) by 0.04 eV (2.8%), and more held layers by 0.11 eV (7.6%), where the percentages are of those energies' mean size.", "method": "Plane-wave PAW DFT in our DFT code. rev-vdW-DF2 made the structures and vibrations, from starts that learned potentials proposed, and r²SCAN+rVV10, optB88-vdW and RPBE are single points on those structures. optB88-vdW is close kin to rev-vdW-DF2, so their agreement shows little, and RPBE has no dispersion, so it binds large fragments too weakly. A star marks what is adsorbed. Each fragment is alone in its cell on a clean face, where a film that grows is crowded and rough. Energies are electronic, with no zero-point energy unless they say so. The slab is Al84Sc28, with its lowest 56 atoms held, in a cell of 2.03 nm² by 27.5 Å, with a dipole correction. Its k-mesh is 2×2 shifted for structures and 2×2 shifted for energies, which are extrapolated from a Gaussian smearing of 0.2 eV. Each energy had a search for lower electronic states. rev-vdW-DF2's also tested for a magnet, and the other methods have spin only where it found one. Wavenumbers are with the slab held still, so by the reduced mass the stretch of a bond to one of its atoms is too low, by up to about half where that atom is much the lighter. Reactants and products are each at their lowest found, and apart, from runs that aren't among those timed here. Free molecules and solids were relaxed in rev-vdW-DF2 too, in cells and meshes of their own, and each method has one cutoff for them and the slab. Atoms count as bonded within 1.22 times the sum of their covalent radii plus 0.1 Å, and hollows of different stacking aren't told apart.", "search": "The learned potential PET-MAD began 32 scans, and refined the lowest, which it also tried at 24 other places. Another learned potential climbed from 32 copies of the lowest tops. DFT tried 3 of the lowest paths, and a lower one may exist. Moves between sites and conformers are taken to be faster than the step. One calculator jumped between all these structures, which is the likely cause of any warning on its trajectory's energy.", "known_errors": ["Against 15 barriers of small molecules on Ru, Rh, Ir and NiAl, derived from measurements (three are those of functionals that match molecular beams, one of them RPBE), the mean absolute error was 0.41 eV (46% of the mean size) in rev-vdW-DF2, 0.50 (55%) in r²SCAN+rVV10, 0.35 (39%) in optB88-vdW and 0.16 (18%) in RPBE. On average rev-vdW-DF2 put the 7 from the gas 0.56 eV (77%) too low, the 5 splittings on the surface 0.29 eV (31%) too low and the 3 recombinations 0.28 eV (22%) too high. In rev-vdW-DF2, 29 differences between them of over 0.2 eV (0.87 on average) were 58% off, and 86% had the right sign. So rev-vdW-DF2 missed our pass mark (0.2 eV and 25%, with differences under 50% off and 85% right in sign). RPBE met it. Trends between faces are barely tested. No measured case had a halogen, a precursor or a large ligand, or was on Mo or a silicide.", "In all 26 whole reactions that were checked against tabulated enthalpies (of metal halides, carbonyls and RuO₄), all four methods put the way from the gaseous precursor to the film too far uphill, by a mean 1.6 to 1.9 eV a molecule (47% to 57% of the mean size). Their spread doesn't show this error, and how it's shared among the steps is unknown.", "A random 162 steps were searched again on PET-MAD alone, about three times as hard and from another seed. In rev-vdW-DF2 its top was over 0.1 eV lower (about 14% of a typical barrier) in 24, and that much higher in 11. Only 10 of the lower ones were converged saddles that lead to the products, and those were at most 0.5 eV lower.", "As a test of the program alone, VASP made r²SCAN+rVV10 single points on the same structures for 1099 steps of smaller fragments without spin. Its barriers differed from our DFT code's by a mean 0.004 eV (0.6% of their mean size), and by at most 0.03."], "outcome": "The top is a saddle that was converged on DFT's forces, with a negative curvature along its mode. DFT relaxations from its two sides gave the structures before and after it. Those could stop at 0.05 eV/Å, so either may be a shelf and no true minimum.", "top_above_the_reactants_eV": {"rev-vdW-DF2": 0.34, "r²SCAN+rVV10": 0.44, "optB88-vdW": 0.33, "RPBE": 0.58, "range": "0.25 eV, 59% of their mean size (0.11 eV without RPBE)"}, "top_above_the_free_molecule_eV": {"rev-vdW-DF2": -1.49, "r²SCAN+rVV10": -1.49, "optB88-vdW": -1.61, "RPBE": 0.65, "range": "2.26 eV, 173% of their mean size (0.12 eV without RPBE)", "signs": "differ, but only by RPBE's"}, "reaction_energy_eV": {"rev-vdW-DF2": -0.31, "r²SCAN+rVV10": -0.3, "optB88-vdW": -0.28, "RPBE": 0.0, "range": "0.31 eV, 139% of their mean size (0.03 eV without RPBE)", "signs": "too near zero to tell"}, "rates": {"about": "By transition-state theory, at kT/h over the highest in free energy of the top and the two sides, with no tunnelling, diffusion or count of equivalent paths. Where two fragments meet, a constant is per site, and is to be multiplied by both coverages. The adsorbate's atoms vibrate harmonically on a rigid slab, with imaginary modes and those under 50 cm⁻¹ raised to that, which understates the entropy of what is loosely bound.", "°C": [200, 300, 400], "forward": {"rev-vdW-DF2_zero_point_change_to_the_top_eV": -0.04, "rev-vdW-DF2_prefactor_over_the_top_at_300_°C_per_s": "1.2e+12", "log10_rate_constant_per_s": {"rev-vdW-DF2": [8.9, 9.5, 9.9], "r²SCAN+rVV10": [7.8, 8.6, 9.1], "optB88-vdW": [8.9, 9.5, 9.9], "RPBE": [6.3, 7.3, 8.0], "range": [2.6, 2.2, 1.9], "range_without_RPBE": [1.1, 0.9, 0.8]}}, "backward": {"rev-vdW-DF2_zero_point_change_to_the_top_eV": 0.05, "rev-vdW-DF2_prefactor_over_the_top_at_300_°C_per_s": "1.6e+12", "log10_rate_constant_per_s": {"rev-vdW-DF2": [4.8, 6.1, 7.0], "r²SCAN+rVV10": [3.9, 5.3, 6.3], "optB88-vdW": [5.2, 6.4, 7.2], "RPBE": [5.5, 6.7, 7.5], "range": [1.6, 1.4, 1.2], "range_without_RPBE": [1.3, 1.1, 0.9]}}, "from_the_gas": {"about": "Of an ideal gas that is trapped at every collision, and then either leaves or takes this step, on 15 sites a nm².", "collisions_per_site_and_s_at_10_Pa": [5700.0, 5200.0, 4800.0], "log10_chance_per_collision": {"rev-vdW-DF2": [0.0, 0.0, 0.0], "r²SCAN+rVV10": [0.0, 0.0, 0.0], "optB88-vdW": [0.0, 0.0, 0.0], "RPBE": [-16.2, -14.8, -13.9], "range": [16.2, 14.8, 13.9], "range_without_RPBE": [0.0, 0.0, 0.0]}}}, "in_rev-vdW-DF2": {"apart": {"Al(N(CH3)2)2(Me-amd)*": "Al to 2 Al and 1 Sc; N to 1 Al; N to 1 Sc", "Al(N(CH3)2)2*": "Al to 2 Al and 1 Sc; N to 1 Sc", "Me-amd*": "N to 1 Al and 1 Sc (×2); C to 1 Al and 1 Sc"}, "along_the_path": {"before": {"eV_against_the_top_on_the_structures_mesh": -0.01, "parting_Al1–N30_Å": 2.2, "bonded": "Al to 1 Al and 1 Sc; N to 1 Sc (×2); N to 1 Al"}, "top": {"eV_against_the_top_on_the_structures_mesh": 0.0, "parting_Al1–N30_Å": 2.41, "bonded": "Al to 1 Al and 1 Sc; N to 1 Sc (×2); N to 1 Al"}, "after": {"eV_against_the_top_on_the_structures_mesh": -0.56, "parting_Al1–N30_Å": 4.27, "bonded": "Al to 2 Al and 1 Sc; N to 1 Sc (×2); N to 1 Al"}}, "at_the_top": {"bonds_to_the_slab_Å": {"Al1–Al(s)": [2.55], "Al1–Sc(s)": [3.07], "N15–Sc(s)": [2.41], "N24–Sc(s)": [2.26], "N30–Al(s)": [2.06]}, "own_bonds_Å": {"Al1–N6": 1.82, "C2–N6": 1.45, "N6–C7": 1.45, "Al1–N15": 1.92, "C11–N15": 1.48, "N15–C16": 1.47, "C20–N24": 1.47, "N24–C25": 1.31, "C25–C26": 1.51, "Al1–N30": 2.41, "C25–N30": 1.39, "N30–C31": 1.49}, "bader_charge_e": "not given, as its basins were doubtful", "work_function_eV": {"clean": 4.43, "with_it": 3.64}, "d_band_centre_of_the_bonded_atoms_when_clean_eV": 1.96, "largest_move_of_a_slab_atom_Å": 0.35, "wavenumbers_cm-1": "69i 52 58 66 80 88 99 103 123 133 151 156 164 175 184 200 211 217 224 233 245 250 267 274 297 318 332 351 354 376 415 432 519 529 564 603 608 788 893 928 968 993 1005 1024 1050 1061 1073 1073 1078 1081 1090 1095 1120 1124 1125 1155 1205 1247 1280 1347 1381 1384 1388 1391 1403 1406 1408 1411 1413 1416 1418 1422 1425 1427 1435 1440 1447 1454 1460 1467 1535 2812 2822 2848 2855 2869 2877 2890 2901 2915 2921 2941 2941 2942 2963 2972 2977 2985 2991 3019 3022 3063", "structure_Å": "Al1 0.00 0.00 2.22; C2 -2.19 -1.35 3.59; H3 -3.09 -0.85 4.00; H4 -2.03 -2.28 4.18; H5 -2.42 -1.65 2.56; N6 -1.04 -0.46 3.64; C7 -0.75 -0.06 5.00; H8 -0.57 -0.94 5.66; H9 0.14 0.58 5.05; H10 -1.59 0.50 5.45; C11 -0.36 2.70 3.18; H12 -0.30 2.58 4.28; H13 -0.14 3.76 2.95; H14 -1.40 2.49 2.87; N15 0.58 1.81 2.47; C16 1.93 2.03 3.01; H17 1.96 1.84 4.11; H18 2.27 3.07 2.85; H19 2.66 1.37 2.52; C20 5.05 -0.93 2.95; H21 5.90 -0.89 2.25; H22 5.30 -1.66 3.73; H23 4.97 0.08 3.41; N24 3.84 -1.29 2.21; C25 2.75 -1.53 2.90; C26 2.74 -1.45 4.41; H27 3.43 -0.68 4.77; H28 1.74 -1.22 4.79; H29 3.06 -2.41 4.85; N30 1.57 -1.83 2.24; C31 0.75 -2.85 2.96; H32 1.27 -3.82 2.98; H33 0.48 -2.55 3.98; H34 -0.20 -2.99 2.42; Sc(s) 0.12 2.27 0.15; Al(s) -0.62 -0.56 -0.19; Sc(s) 4.44 -1.41 0.03; Al(s) 1.63 -2.32 0.24"}}, "notes": ["Whatever has over nine atoms other than H is in a wider cell than the rest. Each energy is taken against its own cell's clean slab.", "No barrier was sought between the gas and its adsorbed state."], "run_times": ["a search for a fragment's poses with the learned potential PET-MAD (146 atoms): 1,127 s on 16 vCPUs (AMD EPYC).", "a search for a step's saddles with the learned potential PET-MAD (146 atoms): 1,917 s on 16 vCPUs (Intel Xeon).", "rev-vdW-DF2 search for a saddle and its ends in our DFT code, with the learned potential PET-MAD choosing the steps (146 atoms): 1,027 s on 16 vCPUs (AMD EPYC).", "rev-vdW-DF2 relaxation of a slab in our DFT code (112 atoms): 53 s on 16 vCPUs (AMD EPYC).", "rev-vdW-DF2 single point on a slab in our DFT code, with a search for lower electronic states, 3 runs (112 to 146 atoms): 47 to 405 s each on 16 vCPUs (AMD EPYC).", "r²SCAN+rVV10 single point on a slab in our DFT code, with a search for lower electronic states, 2 runs (112 to 146 atoms): 153 to 266 s each on 16 vCPUs (AMD EPYC, Intel Xeon).", "optB88-vdW single point on a slab in our DFT code, with a search for lower electronic states, 2 runs (112 to 146 atoms): 37 to 83 s each on 16 vCPUs (AMD EPYC, Intel Xeon).", "RPBE single point on a slab in our DFT code, with a search for lower electronic states, 2 runs (112 to 146 atoms): 37 to 52 s each on 16 vCPUs (AMD EPYC, Intel Xeon).", "searches for saddles and their ends with a learned potential, and not DFT (146 atoms): 10 s on one shared H100.", "rev-vdW-DF2 force constants of an adsorbate by finite differences in our DFT code, 6 runs (146 atoms): 939 to 2,681 s each on 16 vCPUs (AMD EPYC, Intel Xeon)."]}